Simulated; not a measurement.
{"formula": "InCrSbO6", "space_group": "P4_2nm", "property": "relaxed structure and formation energy", "method": {"name": "r²SCAN+U (U = 1 eV on Cr)", "program": "dft", "known_error": "On oxides and halides with a U in our tests, it missed measured formation enthalpies by 0.03 eV per atom and volumes by 1% on average. Its competing phases and elements may have used any of our builds. Put on one zero, their energies agreed within 0.13 meV per atom in nine of ten, but about one magnetic run in fifty ended in another state."}, "notes": ["A learned potential took the relaxation's first steps, and DFT finished it. No distortion of lower symmetry was looked for, except any that an order of spins or orbitals brings, so the crystal may be unstable against one.", "The values with spin–orbit coupling rest on a further run, with no atom moved and the spins started along c. All the others leave it out.", "The hull is built from a list of measured and predicted phases of these elements, in the same method. Most of those were relaxed by a learned potential and then loosely by DFT, which in a few left the potential's cell as it was.", "The energies of the metals with a U, and of O₂, F₂ and Cl₂, each have a shift that is fitted to measured formation enthalpies.", "A label such as O1 counts that element's sites, in the structure's order.", "Our list of phases has no other structure of this formula, so none was compared.", "r²SCAN+U can choose the wrong magnetic order, or give one to a crystal that really has none."], "caution": "Some of these results are doubtful; see the notes after them.", "structure": {"cell": {"a": 4.653, "c": 9.362}, "sites": [["In", "2a", 0, 0, 0], ["Cr", "2a", 0, 0, 0.3316], ["Sb", "2a", 0, 0, 0.6652], ["O", "4c", 0.1813, 0.1813, 0.4949], ["O", "4c", 0.2006, 0.2006, 0.179], ["O", "4c", 0.2103, 0.2103, 0.8221]], "relaxed_in": "r²SCAN+U (U = 1 eV on Cr)", "before_relaxation": {"source": "a calculated one from the Alexandria database", "space_group": "P4_2nm", "cell": {"a": 4.722, "c": 9.493}, "sites": [["In", "2a", 0, 0, 0], ["Cr", "2a", 0, 0, 0.3316], ["Sb", "2a", 0, 0, 0.6653], ["O", "4c", 0.1812, 0.1812, 0.4953], ["O", "4c", 0.2002, 0.2002, 0.1785], ["O", "4c", 0.2085, 0.2085, 0.8223]]}}, "values": {"formation_energy_eV_per_atom": -1.838, "energy_above_hull_meV_per_atom": 69, "band_gap_eV": 0.59, "gap_is_direct": false, "least_direct_gap_eV": 0.63, "density_g_per_cm3": 6.3, "volume_Å3_per_atom": 11.26, "magnetic_order": "ferromagnetic", "kind_of_order_is_decided_in_this_method": true, "net_moment_μB_per_formula_unit": 2.0, "formation_energy_with_spin_orbit_eV_per_atom": -1.833, "band_gap_with_spin_orbit_eV": 0.6, "dimensions_of_bonding": 3, "is_polar": true, "nearest_neighbours_Å": {"Cr–O": 1.91, "Sb–O": 1.97, "In–O": 2.1}, "neighbours": {"In": "6 O (2 at 2.10, 2 at 2.13 and 2 at 2.17 Å) [InO₆ octahedron, angles 76 to 102°]", "Cr": "6 O (2 at 1.91, 2 at 1.94 and 2 at 1.95 Å) [CrO₆ octahedron, angles 76 to 99°]", "Sb": "6 O (2 at 1.97, 2 at 1.99 and 2 at 2.02 Å) [SbO₆ octahedron, angles 74 to 100°]", "O1": "1 Cr at 1.94 Å, 1 Sb at 1.99 Å and 1 In at 2.10 Å", "O2": "1 Cr at 1.95 Å, 1 Sb at 1.97 Å and 1 In at 2.13 Å", "O3": "1 Cr at 1.91 Å, 1 Sb at 2.02 Å and 1 In at 2.17 Å"}, "shortest_distances_of_other_pairs_Å": {"In–Cr": 3.1, "Cr–Sb": 3.12, "In–Sb": 3.13}, "lowest_mixture_of_other_formulas": [{"formula": "InSbO4", "space_group": "P2_1/c", "share_of_atoms": 0.667, "formation_energy_eV_per_atom": -1.822, "structure_is_from": "Alexandria"}, {"formula": "CrO2", "space_group": "P4_2/mnm", "share_of_atoms": 0.333, "formation_energy_eV_per_atom": -2.077, "structure_is_from": "the Materials Project"}], "energy_above_that_mixture_meV_per_atom": 69}, "notes_on_the_results": {"notes": ["Through its 6 O, In shares edges with 1 Cr and 1 Sb, and corners with 4 Cr and 4 Sb. Through its 6 O, Cr shares edges with 1 In and 1 Sb, and corners with 4 In and 4 Sb. Through its 6 O, Sb shares edges with 1 In and 1 Cr, and corners with 4 In and 4 Cr.", "The formation energy is relative to tetragonal In, Cr's fitted energy, rhombohedral Sb and O₂'s fitted energy.", "Occupations of the d shells' natural orbitals, out of 1 for each spin, with U = 1 eV on Cr: Cr, majority 0.98, 0.97, 0.40, 0.39, 0.38 and minority 0.31 × 2, 0.19, 0.14, 0.09.", "The electrons with a U may settle in several states, and this is the lowest that a search found in this cell.", "The band gap is indirect, from Z to Γ. Both edges of the gap belong to the majority spin. The least direct gap within one spin lies at a point near k = (0, 0, 0.42). Here k is in the reciprocal axes of the conventional cell.", "In our tests on oxides of tetravalent or pentavalent Cr, so narrow a gap in r²SCAN with a U was typically a quarter of HSE06's. So it may be several times too narrow, though the only one that we could set against measurement was too wide."]}, "run_times": {"relaxation_and_ground_state": ["The learned potential PET-OMat, first guess at the structure, which DFT may not use (18 atoms): 12 s on 4 vCPUs (AMD EPYC).", "r²SCAN+U single point, 12 runs (18 atoms): from 19 s (75 k-points, spin-polarised) to 52 s (200 k-points, spin-polarised) on 4 vCPUs (AMD EPYC), summing to 6.5 min.", "r²SCAN+U single point, 8 runs (spin-polarised): from 16 s (36 atoms, 75 k-points, light settings) to 39 s (36 atoms, 100 k-points) on 16 vCPUs (AMD EPYC), summing to 3.4 min.", "r²SCAN+U search for the lowest filling of the orbitals, 2 runs (18 atoms, spin-polarised, light settings): 14 s (16 k-points) and 90 s (18 k-points) on 4 vCPUs (AMD EPYC).", "r²SCAN+U relaxation (18 atoms, 100 k-points, spin-polarised, 5 steps): 20 s on 16 vCPUs (AMD EPYC).", "r²SCAN+U single point with band energies, 3 runs (18 atoms, 200 k-points, spin-polarised): from 14 s (bands at 6 k-points) to 28 s (bands at 66 k-points) on 16 vCPUs (AMD EPYC), summing to 58 s.", "r²SCAN+U single point with band energies (18 atoms, 64 k-points, bands at 15 k-points, spin-polarised): 29 s on 4 vCPUs (AMD EPYC).", "r²SCAN+U+SOC single point with band energies (18 atoms, 64 k-points, bands at 15 k-points): 77 s on 16 vCPUs (AMD EPYC).", "Together these used 2.2 vCPU-hours."]}}